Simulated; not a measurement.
{"formula": "MgGeO3", "space_group": "Pbca", "property": "dielectric response", "method": {"name": "r²SCAN perturbation theory, at 0 K", "program": "dft", "known_error": "In our tests against measurements, in r²SCAN, electronic permittivities of main-group and closed-shell compounds were typically 4% too high (65 crystals), and static ones under 20 were 4% off (85, mostly measured at room temperature)."}, "notes": ["The indices and the reflectance, at normal incidence, hold well below the gap and above the vibrations, and the polarisability is by Clausius and Mossotti's relation. A single permittivity is a mean over directions, and the single index and the reflectance follow from the mean electronic permittivity. The principal indices are listed lowest first, and the birefringence is their spread.", "Tensors have x along a and y in the plane of a and b, and a Born tensor is that of the atom at its site's listed position, with a row for each direction of the field. An element's sites are numbered in the structure's order.", "The listed frequencies are harmonic, at Γ and transverse, with each degenerate set given once. Stability away from Γ wasn't calculated.", "The remaining notes are on the crystal's structure and ground state.", "A real form can lie above another if it is made at high pressure or temperature. DFT can also misrank two forms, as r²SCAN puts rutile above anatase, and hcp Co above bcc.", "The gap in r²SCAN is typically 20 to 30% too narrow, by our tests."], "caution": "The crystal's structure or ground state is in some doubt; see the notes after the results.", "structure": {"cell": {"a": 5.344, "b": 18.852, "c": 8.947}, "sites": [["Mg", "8c", 0.1506, 0.1233, 0.1569], ["Mg", "8c", 0.1583, 0.1222, 0.5115], ["Ge", "8c", 0.0406, 0.7293, 0.6547], ["Ge", "8c", 0.1939, 0.0278, 0.8398], ["O", "8c", 0.0195, 0.6791, 0.1596], ["O", "8c", 0.0335, 0.6871, 0.4853], ["O", "8c", 0.1283, 0.5557, 0.678], ["O", "8c", 0.1616, 0.1931, 0.7085], ["O", "8c", 0.1696, 0.5696, 0.988], ["O", "8c", 0.184, 0.5647, 0.3379]], "relaxed_in": "r²SCAN", "starting_structure": "a calculated one from the Materials Project"}, "values": {"static_permittivity": 7.76, "electronic_permittivity": 3.09, "ionic_permittivity": 4.67, "refractive_index": 1.76, "principal_refractive_indices": [1.748, 1.759, 1.766], "birefringence": 0.017, "reflectance_below_the_gap": 0.075, "electronic_polarisability_Å3_per_formula_unit": 5.52, "static_permittivity_tensor": [[7.69, 0, 0], [0, 7.98, 0], [0, 0, 7.62]], "electronic_permittivity_tensor": [[3.12, 0, 0], [0, 3.09, 0], [0, 0, 3.06]], "born_charges_e": [{"site": "Mg1", "mean": 2.22, "tensor": [[2.04, 0, 0.02], [0.02, 2.32, 0], [0.03, -0.04, 2.3]]}, {"site": "Mg2", "mean": 2.19, "tensor": [[2.09, 0, 0.18], [0.02, 2.33, 0.02], [0.1, 0.01, 2.14]]}, {"site": "Ge1", "mean": 3.2, "tensor": [[3.44, -0.01, -0.34], [-0.06, 3.0, 0.16], [0.06, -0.18, 3.16]]}, {"site": "Ge2", "mean": 3.18, "tensor": [[3.54, 0.03, -0.4], [0.08, 3.0, 0.11], [0.17, -0.18, 2.99]]}, {"site": "O1", "mean": -1.81, "tensor": [[-1.57, -0.01, 0.02], [-0.04, -2.24, 0.02], [-0.02, -0.12, -1.62]]}, {"site": "O2", "mean": -1.74, "tensor": [[-1.55, 0, -0.14], [0.02, -1.68, -0.34], [-0.13, -0.36, -2.0]]}, {"site": "O3", "mean": -1.85, "tensor": [[-2.43, -0.15, -0.47], [-0.15, -1.39, 0.2], [-0.52, 0.15, -1.74]]}, {"site": "O4", "mean": -1.84, "tensor": [[-2.29, -0.01, 0.75], [-0.04, -1.46, -0.21], [0.6, -0.14, -1.75]]}, {"site": "O5", "mean": -1.71, "tensor": [[-1.7, 0.17, -0.01], [0.2, -1.58, -0.34], [0.21, -0.34, -1.85]]}, {"site": "O6", "mean": -1.83, "tensor": [[-1.56, 0, 0.07], [0.04, -2.3, 0.01], [0, -0.15, -1.62]]}], "infrared_active_frequencies_cm-1": [59, 101, 104, 104, 118, 152, 154, 156, 164, 187, 190, 190, 200, 202, 206, 208, 213, 230, 233, 234, 243, 248, 256, 257, 269, 270, 282, 283, 288, 295, 302, 304, 312, 313, 326, 331, 335, 336, 341, 346, 353, 359, 369, 370, 377, 378, 386, 390, 398, 405, 407, 418, 418, 424, 429, 436, 438, 445, 457, 461, 484, 487, 491, 532, 544, 550, 570, 571, 581, 695, 695, 721, 756, 769, 773, 778, 782, 811, 826, 829, 834, 860, 866, 866, 889, 901, 920], "permittivity_that_each_adds": [0.0, 0.01, 0.05, 0.0, 0.0, 0.0, 0.01, 0.05, 0.0, 0.01, 0.01, 0.0, 0.0, 0.06, 0.0, 0.01, 0.0, 0.02, 0.06, 0.06, 0.34, 0.09, 0.25, 0.14, 0.01, 0.01, 0.16, 0.03, 0.03, 0.11, 0.02, 0.0, 0.13, 0.01, 0.0, 0.0, 0.0, 0.04, 0.03, 0.04, 0.05, 0.04, 0.01, 0.0, 0.1, 0.08, 0.32, 0.36, 0.04, 0.0, 0.4, 0.13, 0.02, 0.34, 0.0, 0.06, 0.02, 0.0, 0.06, 0.01, 0.02, 0.09, 0.01, 0.05, 0.0, 0.01, 0.0, 0.05, 0.02, 0.09, 0.0, 0.07, 0.22, 0.07, 0.01, 0.0, 0.01, 0.0, 0.03, 0.0, 0.0, 0.06, 0.01, 0.0, 0.0, 0.01, 0.0], "other_optical_frequencies_cm-1": [65, 66, 67, 87, 108, 110, 112, 116, 119, 121, 122, 129, 143, 145, 145, 156, 158, 164, 179, 179, 181, 181, 182, 187, 190, 198, 203, 205, 212, 212, 222, 223, 232, 234, 237, 238, 238, 245, 248, 250, 252, 253, 257, 260, 260, 265, 268, 270, 273, 274, 276, 282, 288, 291, 294, 298, 299, 316, 316, 317, 318, 319, 328, 330, 330, 331, 334, 335, 343, 344, 359, 362, 362, 363, 365, 367, 371, 373, 381, 383, 386, 391, 398, 400, 406, 407, 409, 414, 417, 418, 421, 423, 423, 428, 437, 442, 445, 449, 451, 454, 458, 463, 464, 472, 476, 477, 479, 481, 484, 495, 537, 542, 545, 549, 551, 569, 571, 583, 596, 597, 696, 696, 721, 731, 732, 768, 769, 769, 775, 779, 784, 784, 787, 789, 793, 817, 831, 837, 841, 846, 852, 854, 855, 856, 858, 871, 888, 893, 894, 915], "highest_polar_longitudinal_frequency_cm-1": 921}, "measured": ["Measured: highest zone-centre phonon 903 cm⁻¹ (powder, micro-Raman spectroscopy).", "Measured on MgGeO3 (phase not stated): refractive index 1.755 (at 589 nm, middle principal value).", "Measured on MgGeO3 (phase not stated): refractive index 1.759 (at 589 nm, greatest principal value).", "Measured: static permittivity 6.8 (polycrystal, microwave dielectric measurement)."], "ground_state": {"method": "r²SCAN", "program": "dft", "energy_above_hull_meV_per_atom": 6, "magnetic_order": "none"}, "notes_on_the_results": {"notes": ["Of the 4.67 that the ions add to the mean permittivity, 0.40 comes from the vibration at 407 cm⁻¹ (kinetic energy 57% O and 34% Mg). The lowest vibration that adds 0.1 or more is at 243 cm⁻¹ (76% O and 16% Ge), and adds 0.34. The polar vibrations' mean frequency, weighted by what each adds and taken over inverse squares, is 331 cm⁻¹. That leaves out those under 156 cm⁻¹, which together add only 0.07.", "The lowest optical vibration's kinetic energy is 51% Ge, 33% O and 16% Mg, and the highest one's 82% O and 17% Ge.", "The structure's symmetry forbids piezoelectricity.", "The remaining notes are on the crystal's structure and ground state.", "The crystal lies 6 meV per atom above another structure of this formula, a measured one (COD 9000963) in space group C2/c."]}, "run_times": {"this_property": ["r²SCAN DFPT Γ-point phonons, permittivity and Born charges with their ground state (80 atoms, 12 k-points, further k-points of its own for the field's response): 18 min on 16 vCPUs (Intel Xeon)."]}}